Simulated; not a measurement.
{"formula": "SnS2", "space_group": "Fd-3m", "property": "Seebeck coefficient against doping and temperature", "of": {"carriers": "holes"}, "method": {"name": "Boltzmann equation at a constant relaxation time, on HSE06's bands with spin–orbit coupling", "program": "The DFT code and BoltzTraP2 26.3.1", "known_error": "In our only tests with gaps over 1 eV in r²SCAN, on three oxides and TiCoSb, whose gaps reach 2.2 eV, it fell short of all 14 measured coefficients, typically by a third. Our tests had bands that were fitted to HSE06's levels at fewer k-points."}, "notes": ["Each mass is that of one parabolic band with as many holes and the same conductivity or Seebeck coefficient.", "While one sign of carrier conducts, the coefficient depends on how the relaxation time changes with energy, and not on its length. The second set of values has scattering in proportion to the density of states, which in doped crystals missed measurements by more, nearly always falling short, and sometimes had the wrong sign.", "Doping only moves the Fermi level in the static crystal's bands, which is crude at 10²¹ per cm³. Phonon drag and polarons are left out, and whether the crystal can be so doped or so heated isn't calculated.", "The remaining notes are on the crystal's structure and ground state.", "The gap in r²SCAN is typically 20 to 30% too narrow, by our tests."], "caution": "Some of these results are doubtful; see the notes after them.", "structure": {"origin_choice": 2, "cell": {"a": 10.44}, "sites": [["Sn", "16c", 0, 0, 0], ["S", "32e", 0.2469, 0.2469, 0.2469]], "relaxed_in": "r²SCAN", "starting_structure": "a calculated one from the Materials Project"}, "values": {"net_doping_per_cm3": [1e+18, 1e+19, 1e+20, 1e+21], "seebeck_coefficient_microvolt_per_K": {"300 K": [741, 543, 346, 158], "600 K": [813, 615, 417, 221], "900 K": [854, 656, 457, 260]}, "seebeck_coefficient_with_scattering_by_density_of_states_microvolt_per_K": {"300 K": [685, 486, 290, 112], "600 K": [781, 583, 386, 197], "900 K": [834, 636, 438, 244]}, "conductivity_over_relaxation_time_1e18_per_ohm_m_s": {"300 K": [0.03, 0.3, 3.0, 28], "600 K": [0.023, 0.23, 2.2, 21], "900 K": [0.019, 0.19, 1.9, 18]}, "fermi_level_below_the_valence_band_top_eV": {"300 K": [-0.16, -0.1, -0.04, 0.03], "600 K": [-0.38, -0.26, -0.14, -0.01], "900 K": [-0.62, -0.44, -0.26, -0.07]}, "conductivity_mass_in_electron_masses": {"300 K": [0.93, 0.93, 0.94, 1.0], "600 K": [1.3, 1.3, 1.3, 1.3], "900 K": [1.5, 1.5, 1.5, 1.6]}, "seebeck_mass_in_electron_masses": {"300 K": [6.8, 6.8, 6.8, 6.6], "600 K": [6.0, 6.0, 5.9, 5.8], "900 K": [5.4, 5.4, 5.4, 5.3]}, "highest_power_factor_over_relaxation_time_1e10_W_per_m_K2_s": {"300 K": 69, "600 K": 100, "900 K": 120}, "doping_at_that_power_factor_per_cm3": {"300 K": 9e+20, "600 K": 1e+21, "900 K": 1e+21}, "seebeck_coefficient_at_that_power_factor_microvolt_per_K": {"300 K": 170, "600 K": 221, "900 K": 260}, "gap_of_these_bands_eV": 2.07}, "ground_state": {"method": "r²SCAN", "program": "dft", "energy_above_hull_meV_per_atom": 0, "magnetic_order": "none"}, "notes_on_the_results": {"notes": ["HSE06's levels were calculated at every k-point. A rough fit to them, from r²SCAN's bands, served only to choose the first of those k-points.", "The bands have a gap of 2.07 eV, against a gap of 1.53 eV in r²SCAN with spin–orbit coupling.", "Within 0.3 eV of their top, the valence bands have maxima at a point near k = (0.62, 0.63, 0.01) (12 valleys), at a point near k = (0.67, 0, 0) (6 valleys, 0.08 eV lower), at Γ (one valley, 0.15 eV lower), at L (4 valleys, 0.23 eV lower) and further off at other points. Here k is in the reciprocal axes of the conventional cell. Valleys with a barrier of under 15 meV between them count as one. Where two bands cross, the interpolation can make the crossing look like a valley.", "The sums count the calculated bands' states within 1.2 eV of the band edges, with BoltzTraP2's limit on the Fermi function's argument (fd._FD_XMAX) set to 60. For the second set, our script finds the mean squared velocity at each energy in bins of 0.005 meV, on up to eight randomly shifted k-meshes.", "BoltzTraP2 interpolated the bands from 244 k-points that symmetry leaves distinct, and misses further points near the edges by about 4 meV. As a check, the sums were repeated with those further points in the interpolation, with other random shifts. That changes the given tables of Seebeck coefficients and conductivities by 1% or less, with a coefficient's size taken as at least 86 μV/K and at most 500.", "The highest power factor is sought among the dopings of 10¹⁷ to 10²¹ per cm³ that give the coefficient the carriers' own sign, and leave the Fermi level within 0.5 eV of the gap. At 600 and 900 K it is still rising at one of those limits."]}, "run_times": {"this_property": ["r²SCAN+SOC single point with band energies, 5 runs (12 atoms, 3×3×3 k-mesh): from 9 s (bands at 10 k-points) to 28 s (bands at 83 k-points) on 16 vCPUs (AMD EPYC), summing to 81 s.", "r²SCAN+SOC single point with band energies, 2 runs (12 atoms, 3×3×3 k-mesh): 8 s (bands at 3 k-points) and 10 s (bands at 4 k-points) on 4 vCPUs (AMD EPYC).", "Gaussian-process model of a hybrid's correction to the bands, 4 runs: 2 to 3 s each on 4 vCPUs (AMD EPYC), summing to 10 s.", "HSE06+SOC single point with band energies, 7 runs (12 atoms, 16 k-points, light settings): from 66 s (bands at 13 k-points) to 15 min (bands at 124 k-points) on 16 vCPUs, summing to 39 min.", "BoltzTraP2, band interpolation and Boltzmann transport, 2 runs (12 atoms, 15 bands): 27 s (276 irreducible k-points) and 30 s (244 irreducible k-points) on 4 vCPUs (AMD EPYC).", "BoltzTraP2, band interpolation and search for valleys (12 atoms, 15 bands, 244 irreducible k-points): 14 s on 4 vCPUs (AMD EPYC).", "Together these used 11 vCPU-hours."]}}